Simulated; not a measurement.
{"material": "amorphous Sb₂₃Ge₂₁Te₅₆", "nominal_atomic_percent": {"Ge": 21.0, "Sb": 23.0, "Te": 56.0}, "how_its_cells_were_made": "A learned potential (a NEP) cooled 6 melts of about 100 atoms (starting temperature 1200 K) at 0.7 to 6.3 K/ps, under 0.3 GPa, and another, PET-MAD, annealed them. VASP, in r²SCAN+rVV10 without spin, then relaxed each glass's atoms and volume at 0 K. The melts were cooled under a load, which was chosen to bring six trial glasses near their measured densities. So fast a quench leaves more disorder than a real glass has, and the composition may really crystallise or unmix.", "cell": "Number 6 of 6. One cell's values scatter about the glass's.", "atoms_in_the_cell": {"Ge": 22, "Sb": 24, "Te": 58}, "structure": {"method": "A learned potential's quench, last relaxed in r²SCAN+rVV10 by our DFT code.", "cubic_cell_side_angstrom": 15.001, "positions_angstrom": {"Ge": [[3.61, 7.88, 6.24], [13.95, 6.72, 0.27], [0.81, 11.88, 8.39], [9.82, 7.74, 11.73], [13.45, 8.56, 10.01], [14.24, 3.01, 8.37], [6.5, 12.58, 7.08], [2.04, 7.04, 8.41], [9.99, 11.06, 9.81], [12.26, 2.43, 2.47], [14.83, 11.93, 14.07], [14.12, 10.02, 12.2], [14.66, 14.44, 11.13], [3.36, 6.85, 11.82], [3.41, 0.52, 6.83], [2.73, 3.44, 3.49], [7.64, 6.89, 7.57], [12.94, 2.46, 13.1], [2.87, 13.98, 14.7], [0.11, 3.39, 5.95], [13.59, 5.99, 10.17], [3.66, 8.62, 1.93]], "Sb": [[2.22, 4.1, 14.3], [5.87, 1.88, 14.18], [11.44, 10.59, 14.81], [9.69, 0.03, 12.37], [5.95, 6.57, 0.12], [8.75, 5.55, 3.54], [9.92, 14.07, 4.54], [5.58, 11.31, 4.93], [9.16, 9.61, 4.8], [0.48, 7.01, 3.63], [4.84, 9.59, 9.64], [6.16, 14.94, 3.56], [2.74, 10.1, 14.83], [13.02, 10.46, 4.02], [14.04, 14.46, 6.93], [0.42, 0.8, 14.96], [8.54, 10.18, 14.46], [6.14, 12.84, 12.51], [5.02, 4.35, 6.85], [6.12, 0.69, 9.7], [8.68, 3.01, 5.07], [13.36, 7.93, 5.47], [10.25, 3.81, 10.19], [9.45, 4.07, 14.62]], "Te": [[3.64, 10.45, 7.21], [2.1, 8.91, 10.52], [7.8, 14.06, 14.42], [3.79, 2.51, 8.79], [1.05, 2.11, 12.44], [11.02, 5.2, 1.83], [10.98, 8.45, 9.17], [11.89, 11.58, 12.05], [0.87, 6.4, 13.27], [8.8, 7.41, 14.54], [1.3, 12.41, 1.32], [7.86, 12.45, 3.23], [12.01, 4.96, 12.22], [5.25, 2.85, 4.41], [7.73, 4.08, 7.81], [1.41, 1.34, 4.85], [9.1, 1.2, 2.79], [4.84, 12.1, 0.1], [10.92, 9.06, 2.55], [14.81, 8.92, 1.5], [2.35, 9.21, 4.15], [4.87, 8.57, 13.25], [8.3, 13.62, 10.21], [8.21, 5.85, 10.77], [1.49, 12.53, 12.01], [9.92, 6.96, 5.8], [0.9, 4.73, 9.81], [0.25, 12.25, 5.68], [7.17, 3.73, 1.28], [7.3, 0.04, 6.43], [10.1, 0.57, 8.33], [4.43, 0.14, 12.05], [4.66, 4.27, 12.84], [12.37, 4.97, 8.06], [14.85, 8.87, 7.7], [11.18, 2.02, 6.1], [4.04, 1.02, 1.27], [13.27, 12.79, 9.17], [13.7, 0.03, 3.06], [13.46, 4.34, 4.15], [4.96, 6.79, 9.3], [11.14, 11.17, 6.06], [12.43, 8.21, 13.55], [12.0, 1.22, 10.39], [4.68, 13.29, 8.84], [1.37, 14.73, 8.56], [8.19, 2.42, 11.88], [3.84, 13.37, 4.23], [8.19, 9.94, 11.59], [6.25, 8.76, 2.03], [14.08, 3.27, 0.51], [2.12, 5.15, 5.65], [11.64, 13.33, 2.35], [7.81, 10.42, 7.89], [13.35, 14.25, 13.76], [6.0, 7.02, 5.32], [10.8, 1.59, 14.79], [3.33, 6.04, 1.66]]}}, "density": {"method": "The volume that VASP's r²SCAN+rVV10 gave after the learned potential's quench.", "known_error": "It was about 4% under the measured density in 32 chalcogenide glasses and films.", "g_per_cm3": 5.86}, "thermal_conductivity": {"method": "Calculated by the harmonic theory of Allen and Feldman, in r²SCAN+rVV10 without spin, by our plane-wave PAW DFT code. That relaxed the cell's atoms again at its volume, to 0.003 eV/Å, and found its force constants by perturbation theory, at 300 eV and Γ. They were interpolated to 4×4×4 wavevectors. The long-ranged forces of the Born charges are left out in this cell, where the filled and empty levels at that k-point, which may be a defect's, lie within 0.5 eV, and the levels there are smeared by 0.05 eV. A mode's diffusivity sums its couplings to the others by the heat flux, and we gave that sum's delta function a Gaussian's standard deviation of 0.27 meV, which is four spacings of the lower half of the modes. The modes have Bose–Einstein statistics, and the structure is frozen at every temperature. Anharmonicity, the long free paths of sound waves, any electrons' heat and a film's interfaces are left out.", "known_error": "It usually reads low, and it failed its check on changes. For about 35 chalcogenide glasses and films at room temperature, it gave a median of about 0.75 of the measured value, and 0.6 to 1.15 for eight in ten. Most bulk selenides read about 0.7, as did Ge₂Sb₂Te₅, the best-measured film, while one laboratory's films and two Te-rich glasses mostly read high. It followed the changes among bulk Ge–Ga–Se glasses, but among like tellurides it did worse than assuming none. Other temperatures are unchecked, and many such glasses soften or crystallise below 600 K.", "at_300_k_w_per_m_k": 0.177, "along_x_y_and_z_at_300_k_w_per_m_k": [0.178, 0.175, 0.179], "by_temperature_w_per_m_k": {"100 K": 0.165, "150 K": 0.173, "200 K": 0.175, "250 K": 0.177, "300 K": 0.177, "400 K": 0.178, "500 K": 0.179, "600 K": 0.179}}, "notes_on_the_results": {"remarks": ["5 of the 6 melts showed Bragg peaks at first, and ended amorphous only when cooled again, faster."]}, "run_times": ["r²SCAN+rVV10 relaxation, perturbation theory and Allen–Feldman sums in our DFT code (104 atoms): 3,321 s on 16 vCPUs (AMD EPYC)."]}